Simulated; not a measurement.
{"material": "amorphous SiO₂/largely crystalline HfO₂ with an oxide layer of 75% B and 25% Nb", "family": "dipole layers between amorphous silica and largely crystalline hafnia", "design": {"dopant": "Nb", "codopant": "B", "share": 75}, "added_cations_1e14_per_cm2": {"B": 5.44, "Nb": 1.81}, "method": "Learned potentials made this structure. NEP89 quenched the two films, and PET-MAD relaxed them, and then, with every mass set to 25 u, melted the middle of the stack at 5000 K, held it at 3200 K for 4.5 ps, cooled it to 1400 K in 9 ps and then to 100 K, and relaxed it. r²SCAN at 500 eV (PAW, Γ point, dipole correction) then relaxed it for up to 12 steps, towards 0.12 eV/Å. Atoms tagged 0 stayed where the potentials put them, and those tagged 2 moved as one body. The undoped stacks' and crystalline oxides' values were calculated beforehand in the DFT code, with the same PAW files. A threshold shift is the vacuum step of a blank, which is the same stack with a layer of HfO₂, less this stack's.", "check_against_measurements": "This method missed its check: for six elements, differences between mean shifts were 0.32 V off, where 0.25 was allowed and predicting no change gives 0.44. That supports a large change's direction, and not its size. The other quantities are unchecked. No measured shift was compared for B. No measured shift was compared for Nb.", "limits": "There is no silicon channel, gate metal or fixed charge, and the layer was put at the interface by hand. The potentials have no explicit long-range electrostatics. PET-MAD's energies favour large dipoles more than r²SCAN's do, so it probably exaggerates differences between layers. The slab's free faces can set its gap. The melt's height is fixed by an assumed volume for each oxide, which the added thickness mostly repeats.", "note": "This is one small glass. Its step scatters from glass to glass by 0.6 to 1.2 V, depending on the layer, so only the mean of many is a prediction. A state's shares are as the DFT code divides it among the atoms, and another division would give other shares.", "zero_of_the_shifts": "The blank only adds HfO₂ to HfO₂, which should shift nothing, yet its vacuum step lies 0.26 ± 0.05 V from that of the stack with no layer, for an unknown cause. So the zero of these shifts is unsure by about that much, and those from the blank were mostly more negative than the measured ones. This layer's mean shift is negative from the blank and positive from the stack with no layer, so the calculation doesn't show which way it moves a threshold.", "threshold_shift_of_all_cells_V": {"mean": -0.099, "standard_error": 0.079, "cells": 126, "mean_from_the_stack_with_no_layer": 0.168}, "r2SCAN": {"vacuum_step_hafnia_less_silica_eV": -1.23, "slab_gap_eV": 3.395, "highest_filled_state_shares": {"Si": 0.0, "O": 0.94, "Hf": 0.06, "B": 0.0, "Nb": 0.0}, "lowest_empty_state_shares": {"Si": 0.0, "O": 0.32, "Hf": 0.05, "B": 0.01, "Nb": 0.62}, "threshold_shift_V": -0.278, "largest_force_left_eV_per_angstrom": 0.096, "dopants": {"B": {"effective_coordination_number": 2.9, "oxygen_bond_angstrom": 1.359, "share_of_its_oxygens_on_Si": 0.53, "share_of_its_oxygens_on_Hf": 0.24}, "Nb": {"effective_coordination_number": 5.16, "oxygen_bond_angstrom": 1.93, "share_of_its_oxygens_on_Si": 0.0, "share_of_its_oxygens_on_Hf": 0.7}}, "Si_O_Si_bridges": 42, "oxygens_on_one_Si": 12, "O_O_bonds": 0}, "structure_from_the_learned_potentials": {"cell_angstrom": [10.5, 10.5, 29.0], "elements": "Si O O O O O O Si O Si O O Si O Si Si O O O O O O O Si O Si Si Si O Si O O Si O Si O O O Si Si O O O O O O Si Si O O O O O O Si Si O O O O O Si Si O O O O Si O Si O Si O Hf Hf O Hf Hf Hf O O Hf Hf O O Hf Hf O Hf O O O O O O O Hf O Hf Hf O O O Hf O O O O O O Hf O O Hf O O O Hf O O O Hf O O O Hf O Hf O O O O O O O Hf Hf O Hf Hf O O O O O O B Nb O O B O O B O B O O B O O B O Nb O O", "tags": "0001010101010001011001101010100111000001011010011110001100101100101111101222212122212212112121222111122122112211111112222221122111212121122121111111111111111111111111", "positions_angstrom": [[4.192, 7.309, 6.303], [10.113, 2.678, 6.979], [5.676, 0.878, 5.181], [4.419, 4.904, 12.253], [7.445, 2.252, 6.686], [4.532, 0.394, 11.391], [2.158, 2.069, 6.457], [5.774, 9.886, 11.092], [2.629, 6.923, 6.075], [0.875, 10.196, 15.641], [1.363, 6.406, 8.403], [2.392, 5.824, 10.773], [7.486, 5.762, 8.637], [6.693, 7.176, 8.524], [5.198, 10.013, 6.0], [8.403, 0.277, 9.8], [8.448, 8.192, 6.436], [7.745, 5.381, 10.189], [8.863, 7.581, 11.287], [10.499, 6.681, 6.036], [5.989, 3.708, 5.313], [3.677, 3.477, 10.168], [0.768, 8.019, 10.398], [3.377, 1.341, 7.253], [10.492, 9.139, 12.722], [1.363, 6.176, 6.776], [0.014, 2.38, 14.552], [5.959, 2.256, 6.063], [6.976, 0.346, 10.565], [1.162, 3.162, 7.139], [6.44, 9.789, 7.021], [8.733, 5.206, 12.639], [1.096, 6.459, 10.0], [9.62, 10.242, 10.724], [8.837, 1.728, 7.284], [5.156, 6.067, 5.943], [8.263, 9.516, 8.839], [6.666, 4.734, 7.683], [5.213, 7.354, 9.141], [3.995, 0.93, 12.833], [4.788, 8.552, 5.397], [6.68, 3.663, 13.09], [4.794, 5.97, 9.874], [4.737, 2.256, 7.163], [9.064, 2.933, 14.084], [1.644, 3.34, 8.694], [6.424, 5.077, 6.089], [8.084, 4.181, 13.741], [4.538, 6.783, 16.666], [3.339, 10.265, 17.818], [4.718, 0.037, 13.981], [8.926, 6.031, 7.954], [8.643, 1.626, 8.891], [3.774, 10.405, 6.669], [5.087, 3.885, 13.342], [8.916, 5.936, 11.199], [4.245, 7.67, 7.9], [7.83, 5.786, 5.588], [5.311, 8.639, 10.168], [1.404, 4.589, 6.452], [9.576, 7.523, 18.387], [10.052, 8.738, 11.238], [8.938, 6.659, 6.443], [8.978, 0.225, 6.671], [9.176, 7.914, 14.305], [2.813, 1.052, 8.75], [10.345, 5.564, 10.524], [2.501, 2.415, 9.699], [2.395, 0.774, 12.872], [3.806, 5.014, 10.751], [4.908, 4.435, 14.872], [8.029, 9.513, 7.229], [4.344, 2.471, 13.114], [9.561, 1.38, 23.392], [4.313, 9.213, 22.292], [0.814, 7.774, 23.816], [6.062, 1.378, 23.393], [0.774, 3.338, 17.816], [9.561, 6.629, 23.391], [4.292, 9.474, 20.065], [2.563, 8.097, 21.999], [7.811, 9.216, 22.295], [2.562, 6.626, 23.388], [4.332, 4.394, 20.068], [0.809, 5.333, 23.758], [0.812, 3.962, 22.29], [9.692, 5.64, 19.614], [7.807, 5.336, 23.765], [2.689, 0.424, 19.729], [2.999, 4.321, 17.809], [7.813, 2.528, 23.819], [0.803, 8.782, 14.901], [6.062, 2.848, 22.003], [0.617, 6.923, 13.319], [7.813, 7.777, 23.819], [4.311, 7.774, 23.817], [7.811, 3.966, 22.293], [6.73, 9.736, 14.86], [6.127, 0.344, 19.645], [4.517, 2.905, 18.257], [2.258, 7.959, 17.02], [2.562, 2.846, 21.998], [4.31, 2.525, 23.817], [4.325, 8.39, 18.14], [7.807, 0.087, 23.767], [9.55, 0.127, 21.808], [9.435, 4.125, 18.207], [7.527, 9.236, 20.177], [0.814, 2.524, 23.816], [2.558, 0.122, 21.806], [2.409, 5.342, 19.74], [7.908, 6.609, 19.818], [6.078, 9.487, 18.041], [8.06, 2.609, 18.72], [1.026, 5.64, 17.892], [3.881, 1.815, 16.732], [7.767, 1.379, 20.124], [0.813, 9.212, 22.291], [9.561, 8.101, 22.004], [6.057, 0.126, 21.807], [0.809, 0.084, 23.76], [4.312, 3.964, 22.29], [2.559, 5.372, 21.806], [5.816, 7.244, 18.955], [8.583, 9.93, 17.855], [6.062, 6.626, 23.392], [6.056, 5.375, 21.805], [6.177, 5.458, 19.73], [10.397, 0.798, 14.953], [1.19, 9.53, 19.905], [4.312, 0.083, 23.763], [5.977, 4.502, 17.865], [6.063, 8.099, 22.004], [2.364, 0.312, 15.719], [9.55, 5.376, 21.806], [2.67, 6.053, 16.666], [6.108, 5.519, 16.023], [9.562, 2.85, 22.004], [2.562, 1.377, 23.39], [0.986, 8.045, 18.62], [4.312, 5.332, 23.762], [0.787, 4.121, 20.079], [4.438, 1.597, 19.795], [7.728, 4.126, 20.114], [0.646, 3.144, 15.85], [1.651, 2.025, 11.005], [9.678, 0.184, 17.69], [7.675, 8.256, 18.629], [7.784, 4.848, 15.185], [6.317, 1.9, 18.08], [1.619, 1.782, 12.351], [0.816, 6.733, 20.18], [1.928, 1.977, 18.755], [3.207, 0.655, 16.729], [6.272, 9.361, 12.576], [0.002, 8.316, 13.83], [3.114, 7.075, 19.124], [9.718, 1.559, 17.905], [5.894, 9.894, 13.785], [2.19, 5.59, 14.74], [0.885, 2.561, 13.182], [1.416, 6.244, 13.992], [6.305, 6.89, 14.351], [7.507, 8.026, 15.023], [0.342, 10.01, 17.217], [7.368, 7.259, 16.745]]}, "structure_after_r2SCAN": {"cell_angstrom": [10.5, 10.5, 29.0], "elements": "Si O O O O O O Si O Si O O Si O Si Si O O O O O O O Si O Si Si Si O Si O O Si O Si O O O Si Si O O O O O O Si Si O O O O O O Si Si O O O O O Si Si O O O O Si O Si O Si O Hf Hf O Hf Hf Hf O O Hf Hf O O Hf Hf O Hf O O O O O O O Hf O Hf Hf O O O Hf O O O O O O Hf O O Hf O O O Hf O O O Hf O O O Hf O Hf O O O O O O O Hf Hf O Hf Hf O O O O O O B Nb O O B O O B O B O O B O O B O Nb O O", "tags": "0001010101010001011001101010100111000001011010011110001100101100101111101222212122212212112121222111122122112211111112222221122111212121122121111111111111111111111111", "positions_angstrom": [[4.192, 7.309, 6.303], [10.113, 2.678, 6.979], [5.676, 0.878, 5.181], [4.417, 4.896, 12.226], [7.445, 2.252, 6.686], [4.526, 0.382, 11.368], [2.158, 2.069, 6.457], [5.771, 9.884, 11.075], [2.629, 6.923, 6.075], [0.889, 10.063, 15.559], [1.363, 6.406, 8.403], [2.376, 5.803, 10.769], [7.486, 5.762, 8.637], [6.693, 7.176, 8.524], [5.198, 10.013, 6.0], [8.396, 0.278, 9.8], [8.448, 8.192, 6.436], [7.728, 5.343, 10.178], [8.84, 7.52, 11.292], [10.499, 6.681, 6.036], [5.989, 3.708, 5.313], [3.684, 3.477, 10.143], [0.733, 7.992, 10.379], [3.377, 1.341, 7.253], [10.454, 9.087, 12.698], [1.363, 6.176, 6.776], [-0.039, 2.231, 14.495], [5.959, 2.256, 6.063], [6.965, 0.35, 10.55], [1.162, 3.162, 7.139], [6.44, 9.789, 7.021], [8.753, 5.078, 12.594], [1.083, 6.437, 9.994], [9.597, 10.215, 10.726], [8.837, 1.728, 7.284], [5.156, 6.067, 5.943], [8.263, 9.516, 8.839], [6.666, 4.734, 7.683], [5.213, 7.354, 9.141], [3.973, 0.898, 12.806], [4.788, 8.552, 5.397], [6.647, 3.58, 13.03], [4.783, 5.97, 9.858], [4.737, 2.256, 7.163], [9.003, 2.775, 14.03], [1.644, 3.34, 8.694], [6.424, 5.077, 6.089], [8.068, 4.059, 13.68], [4.538, 6.638, 16.566], [3.356, 10.077, 17.72], [4.73, 0.035, 13.955], [8.926, 6.031, 7.954], [8.643, 1.626, 8.891], [3.774, 10.405, 6.669], [5.06, 3.84, 13.287], [8.908, 5.875, 11.185], [4.245, 7.67, 7.9], [7.83, 5.786, 5.588], [5.306, 8.638, 10.156], [1.404, 4.589, 6.452], [9.566, 7.312, 18.314], [10.012, 8.697, 11.217], [8.938, 6.659, 6.443], [8.978, 0.225, 6.671], [9.236, 7.829, 14.326], [2.813, 1.052, 8.75], [10.331, 5.528, 10.485], [2.509, 2.412, 9.691], [2.379, 0.695, 12.84], [3.799, 5.009, 10.729], [4.886, 4.376, 14.817], [8.029, 9.513, 7.229], [4.265, 2.455, 13.06], [9.57, 1.142, 23.294], [4.322, 8.976, 22.193], [0.824, 7.537, 23.718], [6.071, 1.141, 23.295], [0.795, 3.147, 17.745], [9.57, 6.392, 23.293], [4.299, 9.26, 19.969], [2.572, 7.859, 21.901], [7.82, 8.979, 22.196], [2.572, 6.389, 23.29], [4.343, 4.18, 19.973], [0.818, 5.096, 23.66], [0.821, 3.725, 22.192], [9.708, 5.439, 19.536], [7.816, 5.098, 23.666], [2.695, 0.212, 19.639], [2.971, 4.115, 17.724], [7.822, 2.291, 23.72], [0.909, 8.664, 14.789], [6.072, 2.611, 21.905], [0.613, 6.838, 13.188], [7.822, 7.54, 23.721], [4.321, 7.537, 23.719], [7.82, 3.728, 22.194], [6.709, 9.643, 14.84], [6.135, 0.149, 19.557], [4.533, 2.733, 18.19], [2.244, 7.759, 16.914], [2.571, 2.609, 21.899], [4.319, 2.288, 23.719], [4.337, 8.204, 18.05], [7.816, -0.151, 23.669], [9.559, -0.11, 21.709], [9.457, 3.924, 18.146], [7.54, 9.026, 20.09], [0.824, 2.287, 23.718], [2.567, -0.115, 21.708], [2.424, 5.15, 19.646], [7.913, 6.391, 19.741], [6.083, 9.303, 17.959], [8.094, 2.38, 18.655], [1.037, 5.48, 17.803], [3.934, 1.639, 16.671], [7.803, 1.138, 20.04], [0.822, 8.975, 22.192], [9.57, 7.863, 21.905], [6.066, -0.112, 21.709], [0.818, -0.154, 23.662], [4.321, 3.726, 22.192], [2.568, 5.134, 21.707], [5.831, 7.046, 18.866], [8.573, 9.723, 17.752], [6.072, 6.389, 23.294], [6.065, 5.138, 21.707], [6.191, 5.256, 19.64], [10.368, 0.644, 14.888], [1.205, 9.307, 19.797], [4.322, -0.154, 23.664], [5.959, 4.351, 17.763], [6.072, 7.862, 21.905], [2.349, 0.223, 15.665], [9.559, 5.138, 21.708], [2.678, 5.87, 16.566], [6.126, 5.408, 15.964], [9.571, 2.613, 21.905], [2.571, 1.14, 23.292], [0.984, 7.823, 18.515], [4.321, 5.095, 23.663], [0.812, 3.91, 19.976], [4.438, 1.39, 19.704], [7.714, 3.898, 20.023], [0.604, 2.997, 15.777], [1.671, 2.0, 10.99], [9.676, -0.027, 17.59], [7.686, 8.042, 18.552], [7.788, 4.736, 15.12], [6.338, 1.729, 18.031], [1.605, 1.706, 12.321], [0.83, 6.524, 20.095], [1.927, 1.75, 18.654], [3.223, 0.501, 16.665], [6.269, 9.342, 12.549], [0.026, 8.23, 13.777], [3.128, 6.869, 19.008], [9.73, 1.341, 17.813], [5.888, 9.857, 13.764], [2.129, 5.478, 14.642], [0.827, 2.451, 13.135], [1.387, 6.144, 13.876], [6.362, 6.795, 14.241], [7.522, 7.942, 14.951], [0.331, 9.801, 17.111], [7.364, 7.129, 16.652]]}, "run_times": ["melt and quench of 2 cells with the learned potential PET-MAD, 64 runs (166 atoms): 2,622 to 7,358 s each on 4 vCPUs (AMD EPYC, Intel Xeon).", "r²SCAN relaxation, 128 runs (166 atoms): 108 to 1,376 s each on 16 vCPUs (AMD EPYC, Intel Xeon).", "HSE06 single point, 4 runs (166 atoms): 600 to 848 s each on 16 vCPUs (AMD EPYC, Intel Xeon)."]}